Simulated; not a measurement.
{"molecule": "AlMe(nPr)", "what": "The cross section and rate for the ionisation of methyl(propyl)aluminium by electrons, with its polarisability, in the gas", "formula": "C4H10Al", "ligands": {"Me": "methyl", "nPr": "propyl"}, "about": "Each species is calculated as one molecule in vacuum, in its lowest form found. Molecules are chosen to fill series, and some have never been made.", "series": ["The ions of MMe(nPr), in the gas", "The ions of Al(nPr)X, in the gas", "The ions of AlMeX, in the gas"], "method": {"structure": "The lowest form found of the neutral, a doublet, from starts that the learned potential OrbMol-v2 proposed. It was relaxed in ωB97X-D3(BJ), in PySCF.", "cross_section": "The binary-encounter-Bethe (BEB) model of Kim and Rudd (Phys. Rev. A 50, 3954), a formula with no fitted constant, on the binding and kinetic energies of Hartree–Fock orbitals from PySCF 2.15.1. Those are in def2-TZVP. The level with the largest share (97%) of the orbital that ωB97X-D3(BJ)'s ion lacks is moved to ωB97M-V's vertical ionisation energy, as is any that lies above that, and the others keep Hartree–Fock's energies, which are often too deep. The rates depend strongly on those levels, so they're rougher than the peak. It's the total over all the ions that a collision gives, but leaves out excitation followed by autoionisation. Orbitals of like energies are listed together. Atoms beyond Ne have that basis uncontracted, and SBKJC core potentials, after Huo and Kim (Chem. Phys. Lett. 319, 576). Ionisation from those cores is left out.", "on_G₀W₀'s_levels": "The same sum, on ωB97X-D3(BJ)'s orbitals in that basis, with their binding energies from PySCF's G₀W₀ (density-fitted, by analytic continuation), and with no level moved. Each estimates a band of the photoelectron spectrum, without spin–orbit coupling, though beyond about 20 eV a real band often breaks up into satellites. Levels that DFT puts deeper than 40 eV only keep DFT's energies, and are marked so. A level's make-up is Löwdin's, in the free atoms' orbitals. Each spin has levels of its own, which only roughly stand for the ion's multiplets.", "dipole_and_polarisability": "ωB97M-V without its VV10 term, in PySCF, with all electrons in x2c-TZVPPall and diffuse functions. The polarisability is the electronic part alone, from the dipole in small static fields."}, "checks_against_measurements": ["On 13 measured peak cross sections of main-group molecules (etchants, CO2 and halides of Si, Ga, Ge and Sn), BEB on Hartree–Fock's levels is off by a mean of 1.54 Å² (20.6%), and it misses the limits that were set beforehand (20% in values, 50% in their differences, and 85% of those with the right sign). Its mean signed error is -9.8%, and its largest is 3.71 Å². Its differences between related molecules are 38% off, and 10 of the 11 that are clearly not zero have the right sign. On those 13, BEB on G₀W₀'s levels is off by 22.7%, and misses the limits too. On 7 more (alcohols, oxides of nitrogen and C2H2), which are too few to judge, the two are off by 12.5% and 20.6%, or 16.1% and 19.5% with a rough value for SiMe4.", "The rates, and the cross sections away from the peak, aren't checked.", "On 240 measured photoelectron bands up to 20 eV, of 50 small closed-shell molecules with no metal (matched in order), G₀W₀ is off by a mean of 0.24 eV (1.6%) and at most 1.0 eV, which passes the limit of 3% that was set beforehand. On 58 measured first bands of closed shells, many with heavy atoms, G₀W₀ is off by a mean of 0.15 eV (1.3%) and at most 0.5 eV, which passes the limit of 3% that was set beforehand. Radicals' aren't checked.", "On 16 measured polarisabilities (of hydrides, halides, three metallocenes and OsO4), ωB97M-V is off by a mean of 0.31 Å³ (3.6%), which passes the limit of 6% that was set beforehand, as do its trends. It had no case like this one, so this counts as unchecked."], "vertical_ionisation_energy_eV": {"ωB97M-V": 6.67, "PBE0-D3(BJ)": 6.83, "r²SCAN-D4": 6.86, "B2GP-PLYP-D3(BJ)": 6.76, "CCSD(T)": 6.81}, "Hartree–Fock_orbitals_[binding_eV,kinetic_eV,electrons]": [[7.5, 15.0, 1, "moved to the ionisation energy"], [9.9, 27.3, 1], [10.5, 28.1, 1], [12.4, 21.8, 1], [12.8, 29.1, 2], [12.9, 32.8, 2], [13.2, 23.7, 1], [13.9, 25.9, 2], [14.5, 25.1, 4], [14.7, 27.0, 2], [16.2, 25.1, 2], [16.9, 22.7, 2], [21.4, 32.6, 2], [24.8, 33.1, 4], [28.5, 34.2, 2], [304.9, 435.9, 8]], "BEB_cross_section_Å²": {"8 eV": 0.368, "10 eV": 0.879, "12 eV": 1.52, "15 eV": 2.98, "20 eV": 6.41, "30 eV": 11.0, "50 eV": 14.4, "70 eV": 14.9, "100 eV": 14.1, "200 eV": 10.8, "500 eV": 6.18, "1000 eV": 3.71}, "its_peak": {"eV": 66, "Å²": 14.9}, "BEB_rate_coefficient_for_Maxwellian_electrons_m³_per_s": {"kT = 2 eV": {"value": 1.1e-15, "with_the_methods'_highest_and_lowest_ionisation_energies": [9.6e-16, 1.1e-15]}, "kT = 3 eV": {"value": 5.4e-15, "with_the_methods'_highest_and_lowest_ionisation_energies": [5.1e-15, 5.4e-15]}, "kT = 5 eV": {"value": 2.6e-14, "with_the_methods'_highest_and_lowest_ionisation_energies": [2.5e-14, 2.6e-14]}, "kT = 10 eV": {"value": 1.2e-13, "with_the_methods'_highest_and_lowest_ionisation_energies": [1.1e-13, 1.2e-13]}}, "on_G₀W₀'s_levels": {"G₀W₀_levels_[binding_eV,kinetic_eV,electrons,make-up]": [[7.2, 16.1, 1, "50% Al 3p, 25% Al 3s"], [9.5, 28.1, 1, "72% C 2p"], [9.9, 28.7, 1, "72% C 2p"], [12.0, 27.1, 2, "59% C 2p, 30% H 1s"], [12.1, 31.4, 3, "67% C 2p, 29% H 1s"], [12.5, 25.1, 1, "56% C 2p, 25% H 1s"], [13.0, 26.9, 1, "62% C 2p, 31% H 1s"], [13.1, 24.1, 1, "61% C 2p, 23% H 1s"], [13.8, 26.2, 6, "62% C 2p, 34% H 1s"], [15.2, 25.6, 2, "68% C 2p, 27% H 1s"], [15.7, 22.9, 2, "67% C 2p, 26% H 1s"], [19.3, 33.3, 2, "35% H 1s, 33% C 2s"], [21.8, 34.0, 4, "50% C 2s, 34% H 1s"], [24.8, 35.0, 2, "62% C 2s, 25% H 1s"], [279.1, 435.5, 8, "99% C 1s", "DFT's"]], "BEB_cross_section_Å²": {"8 eV": 0.186, "10 eV": 0.668, "12 eV": 1.34, "15 eV": 3.3, "20 eV": 7.13, "30 eV": 12.2, "50 eV": 15.8, "70 eV": 16.2, "100 eV": 15.3, "200 eV": 11.7, "500 eV": 6.63, "1000 eV": 3.97}, "its_peak": {"eV": 65, "Å²": 16.2}, "BEB_rate_coefficient_for_Maxwellian_electrons_m³_per_s": {"kT = 2 eV": 8.9e-16, "kT = 3 eV": 5.2e-15, "kT = 5 eV": 2.8e-14, "kT = 10 eV": 1.3e-13}, "agreement": "Its first level, at 7.16 eV, is 7% above ωB97M-V's vertical ionisation energy. Its peak is 9% above that on Hartree–Fock's levels, and its rate at kT = 3 eV is 4% below theirs."}, "in_ωB97M-V": {"dipole_moment_D": 0.54, "mean_polarisability_Å³": 14.0}, "atoms_in_ωB97X-D3(BJ)_Å": "Al 0.000 0.000 0.000; C 1.869 0.169 -0.602; H 2.507 0.518 0.230; H 2.306 -0.761 -0.997; H 1.929 0.938 -1.394; C 0.560 1.870 2.692; C 0.088 2.553 1.407; C -0.876 1.671 0.598; H 1.108 0.934 2.473; H -0.294 1.605 3.336; H 1.239 2.511 3.277; H -0.387 3.516 1.667; H 0.967 2.810 0.790; H -1.793 1.469 1.178; H -1.210 2.200 -0.316", "run_times": ["ωB97X-D3(BJ) relaxations of a neutral species, with its vibrations, and its single points in four functionals and with spin–orbit coupling, and its ions at that structure, its Hartree–Fock orbitals and its dipole in small fields, in PySCF (15 atoms): 946 s on 4 vCPUs (AMD EPYC).", "ωB97X-D3(BJ) single points of a neutral and its cation, with the neutral's Hartree–Fock orbitals and G0W0 levels, in PySCF (15 atoms): 82 s on 4 vCPUs (Intel Xeon)."]}